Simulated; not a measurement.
{"formula": "Zr2Ni", "space_group": "I4/mcm", "property": "relaxed structure and ground state", "method": {"name": "r²SCAN-L", "program": "VASP 6.6.1", "in_general": "The crystal is relaxed with density functional theory in VASP, a plane-wave PAW code, using r²SCAN-L, a meta-GGA functional that takes the density's Laplacian in place of the orbitals' kinetic energy, with spin. DFT starts from a learned potential's guess (PET-MAD or PET-OMat) where that lies near the starting structure, and from the starting structure too where the guess goes far. A few collinear magnetic orders are tried wherever a moment survives, and the relaxation keeps the starting symmetry unless such an order lowers it. All this is at 0 K, for perfectly ordered crystals, without zero-point energy, spin–orbit coupling, a Hubbard U or long-range dispersion forces. VASP gives the energies, forces and stresses, and our own optimiser moves the atoms and the cell, with the stress corrected for the finite cutoff. With moments it converges badly in VASP at these settings. In our tests on 16 small magnets a tenth of its runs failed, and only four crystals had a result after four or more hours on 16 CPUs. Four elements that it doesn't take here converged in it to energies that seem too low by over 0.1 eV per atom, and a compound could do the same.", "caveats": ["In our tests this functional took one or more elements, which it isn't run on, to energies that seem too low by over 0.1 eV per atom. A compound could do the same."]}, "caution": "Some of these results are doubtful; see the notes after them.", "structure": {"cell": {"a": 6.491, "c": 5.262}, "sites": [["Zr", "8h", 0.1636, 0.6636, 0], ["Ni", "4a", 0, 0, 0.25]], "relaxed_in": "r²SCAN-L", "starting_structure": "a measured one from the Crystallography Open Database", "before_relaxation": {"space_group": "I4/mcm", "cell": {"a": 6.487, "c": 5.266}, "sites": [["Zr", "8h", 0.1641, 0.6641, 0], ["Ni", "4a", 0, 0, 0.25]]}}, "values": {"volume_Å3_per_atom": 18.47, "density_g_per_cm3": 7.22, "formation_energy_eV_per_atom": -0.314, "band_gap_eV": 0.0, "magnetic_order": "none"}, "measured": ["Measured at an unlisted temperature: a = 6.487 Å and c = 5.266 Å (Zeitschrift für Physikalische Chemie (Frankfurt Am Main) 163, 219, 1989; COD 1539772). The relaxed volume is 0.1% larger. In the measured cell, the relaxed fractional coordinates put every atom within 0.01 Å of its measured place."], "notes_on_the_results": {"notes": ["Relaxed Zr₂Ni: space group I4/mcm, 6 atoms in the primitive cell, 18.47 Å³ per atom, 7.22 g/cm³", "Neighbours: Zr has 4 Ni at 2.76 Å and 11 Zr at 3.00 to 3.43 Å. Ni has 2 Ni at 2.63 Å and 8 Zr at 2.76 Å.", "Formation energy: −0.314 eV per atom, from hcp Zr (space group P6_3/mmc) and ferromagnetic fcc Ni (space group Fm-3m).", "Magnetism: no moments. No lower state came from starting with parallel or opposed spins. But a rougher run with a net moment of 1 μB held in the primitive cell lay 55 meV per atom lower, so a state with moments probably lies lower. The largest moment on an atom in the run that had moments, 0.10 μB, counts as the crystal's, although the results here are for the state without any.", "Band gap (r²SCAN-L): none, so it is a metal. The density of states at the Fermi level, averaged over about 0.1 eV, is 1.05 per eV per atom."], "on_the_method": {"caveats": ["Magnetism: no moments. No lower state came from starting with parallel or opposed spins. But a rougher run with a net moment of 1 μB held in the primitive cell lay 55 meV per atom lower, so a state with moments probably lies lower."]}}, "run_times": {"this_calculation": ["VASP, r²SCAN-L single point, 13 runs: from 1.8 min (6 atoms, 6×6×6 k-mesh, light settings) to 27 min (12 atoms, 108 k-points, spin-polarised, light settings) on 4 vCPUs, summing to 2.1 h.", "VASP, r²SCAN-L single point, 3 runs (spin-polarised, light settings): from 5.1 min (6 atoms, 6×6×6 k-mesh) to 38 min (12 atoms, 108 k-points) on 16 vCPUs (AMD EPYC), summing to 52 min.", "The learned potential PET-OMat, finite-difference Hessian to precondition DFT's relaxation (6 atoms): 9 s on 4 vCPUs (AMD EPYC).", "VASP, r²SCAN-L relaxation (6 atoms, 192 k-points, 3 steps): 2.6 min on 16 vCPUs (Intel Xeon).", "VASP, r²SCAN-L single point with band energies (6 atoms, 360 k-points, bands at 106 k-points): 3.1 min on 16 vCPUs (Intel Xeon).", "Together these used 24 vCPU-hours."]}}